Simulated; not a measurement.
{"formula": "MoS2", "space_group": "P6_3/mmc", "property": "vacancy", "of": {"defect": "S vacancy", "charge": 0}, "method": {"name": "r²SCAN+rVV10 supercell, relaxed in a fixed cell", "program": "dft", "known_error": "In 25 pure metals the vacancy's energy was 0.3 eV from the measured one on average and up to 1.1 eV off, and five vacancies other than O's in compounds with a gap were 0.2 to 1.1 eV too low; no alloy or metallic compound was checked, and of magnetic compounds only two oxides, whose O vacancies were 0.3 and 0.9 eV too high."}, "notes": ["It is in a supercell of 72 atoms that repeats every 11.0 Å.", "In the compound the chemical potential of S is at most its element's, and wherever it is lower, the vacancy costs less by as much.", "Only the neutral defect was calculated, though in a crystal with a gap a charged one may cost less."], "caution": "The crystal's structure or ground state is in some doubt; see the notes after the results.", "values": {"formation_energy_with_its_atom_put_in_its_element_eV": 3.04, "the_same_with_no_atom_moved_eV": 3.22, "element_as": "orthorhombic S₈ (space group Fddd)", "change_of_net_moment_muB": 0.0}, "structure": {"cell": {"a": 3.176, "c": 12.514}, "sites": [["Mo", "2b", 0, 0, 0.25], ["S", "4f", "1/3", "2/3", 0.1258]], "relaxed_in": "r²SCAN+rVV10", "starting_structure": "a calculated one from the Materials Project"}, "ground_state": {"method": "r²SCAN+rVV10", "program": "dft", "energy_above_hull_meV_per_atom": 5, "magnetic_order": "none"}, "notes_on_the_results": {"notes": ["Relaxing moves the nearest atoms: 3 Mo by 0.02 Å inwards on average.", "The crystal's gap in r²SCAN+rVV10 is 1.04 eV, and the vacancy leaves 4.0 empty states in it, about 0.6 eV above the valence band. Its filled levels lie in the valence band or near it, so any electrons that it frees lie that low, which doesn't rule out a deep donor.", "A learned potential (PET-OMat) gave DFT its first guess, and found no other low minimum by pushing the atoms around this vacancy.", "The remaining notes are on the crystal's structure and ground state.", "The crystal lies 5 meV per atom above another structure of this formula, a measured one (COD 1531960) in space group P6_3/mmc too but with its atoms arranged differently.", "At its size, the gap in r²SCAN+rVV10 is typically 20 to 40% too narrow, by our tests, and can be under half the real one."]}, "run_times": {"this_property": ["The learned potential PET-OMat, relaxations of a supercell with a vacancy (71 atoms, 1 defect position): 34 s on 16 vCPUs (AMD EPYC).", "r²SCAN+rVV10 relaxation in a fixed cell, 2 runs (2×2×2 k-mesh): 26 s (71 atoms, 6 steps) and 41 s (72 atoms, 4 steps) on 16 vCPUs (AMD EPYC).", "r²SCAN+rVV10 single point, 4 runs (71 atoms): from 19 s (2×2×2 k-mesh) to 31 s (2×2×2 k-mesh, spin-polarised) on 16 vCPUs, summing to 1.8 min.", "r²SCAN+rVV10 single point, 2 runs (6 atoms): 7 s (324 k-points) and 7 s (96 k-points) on 4 vCPUs (AMD EPYC).", "Together these used 57 vCPU-minutes.", "Its runs, timed or not, include those on the perfect crystal, but not any shared ones behind its element's energy."]}}